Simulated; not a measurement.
{"formula": "SrMg2S3", "space_group": "P-3m1", "property": "point defect", "of": {"defect": "Ni on Mg's site"}, "method": {"name": "HSE06 supercell at one k-point, with the atoms held where r²SCAN left them after a search in PBEsol, and corrected for its size", "program": "VASP 6.6.1, with our DFT code for the band gap and the permittivities, and pydefect 0.10.1 for the correction", "known_error": "Twelve levels of V to Ni in five semiconductors, none an oxide or halide, lay 0.2 eV too near the valence band on average and up to 0.75."}, "notes": ["Charges from +2 to −2 were calculated, in a supercell of 54 atoms whose images lie 11.6 Å apart. There, at one mean-value k-point, away from Γ, VASP relaxed 25 defect structures with PBEsol, and then, with r²SCAN, the best at each charge that the defect held. A relaxation stops, often at its first step in the second functional, once it is predicted to gain under 4 meV more in the first or 8 meV in the second, and that gain is counted. One that runs out of steps may have up to 50 meV left. The size correction (after Kumagai and Oba) uses a static permittivity of 13.7 to 15.2 by axis.", "VASP then ran HSE06 on five of the defect's structures and on the perfect cell, with the atoms held. Those are the states that were stable in r²SCAN or might become so, with any other spin that lay lowest in PBEsol but that neither of the two could hold, and the hybrid hasn't tested any other charge. The valence-band top is the perfect cell's highest level, moved by r²SCAN's step from its k-point to the true top, and the gap of 3.5 eV is HSE06's by our DFT code.", "Where Ni has a partly filled d or f shell, its levels are less sure, since its structures and spins come from semilocal functionals, and a hybrid too can misplace such a shell.", "An electron that might trap itself beside it wasn't sought. Only the nearest neighbours are listed, so longer bonds may be left out.", "The remaining notes are on the crystal's structure and ground state.", "The gap in r²SCAN is typically 20 to 30% too narrow, by our tests."], "caution": "Some of these results are doubtful; see the notes after them.", "values": {"host_band_gap_eV": 3.54, "stable_charges": [1, 0, -1], "transition_levels": [{"charges": "+1/0", "above_valence_band_eV": 0.15, "below_conduction_band_eV": 3.38}, {"charges": "0/-1", "above_valence_band_eV": 2.36, "below_conduction_band_eV": 1.17}]}, "structure": {"cell": {"a": 3.875, "c": 9.542}, "sites": [["Sr", "1a", 0, 0, 0], ["Mg", "2d", "1/3", "2/3", 0.3461], ["S", "1b", 0, 0, 0.5], ["S", "2d", "1/3", "2/3", 0.8029]], "relaxed_in": "r²SCAN", "starting_structure": "a calculated one from the Open Quantum Materials Database"}, "ground_state": {"method": "r²SCAN", "program": "our DFT code", "energy_above_hull_meV_per_atom": 76, "magnetic_order": "none"}, "notes_on_the_results": {"notes": ["As the Fermi level rises through the gap, the defect's charge goes from +1 to 0, then −1. (+1/0) lies 0.15 eV above the valence-band top and 3.38 eV below the conduction-band bottom. (0/−1) lies 2.36 eV above the valence-band top and 1.17 eV below the conduction-band bottom.", "Counting from the valence-band top, the study from r²SCAN's energies, in the same gap, has (+2/+1) at 0.31 eV; (+1/0) at 0.56 eV; (0/−1) at 2.42 eV; (−1/−2) at 3.13 eV.", "At a charge of 0, with two unpaired electrons and 86% of the atoms' spin on one Ni, it has 6 S at 2.54 to 2.66 Å, where Mg had 6 S at 2.65 to 2.68 Å. At a charge of −1, with one unpaired electron and 96% of the atoms' spin on one Ni, it has 3 S at 2.27 to 2.30 Å, where Mg had 6 S at 2.65 to 2.68 Å (of which 3 S are now 3.42 to 3.53 Å away), and lies 1.0 Å off the site. At a charge of +1, with one unpaired electron and 77% of the atoms' spin on one Ni, it has 6 S at 2.36 to 2.72 Å, where Mg had 6 S at 2.65 to 2.68 Å.", "HSE06 often makes so wide a gap too narrow, by a few tenths of an eV or, in the widest, by over 2 eV, so levels may lie further from one edge or both than is given, and one just inside the true gap may be missed."]}, "run_times": {"this_property": ["Our DFT code, r²SCAN single point (6 atoms, 72 k-points): 7 s on 4 vCPUs (Intel Xeon).", "Our DFT code, HSE06 single point with band energies (6 atoms, 50 k-points, bands at 2 k-points): 9 s on 16 vCPUs (AMD EPYC).", "Our DFT code, r²SCAN single point with band energies (6 atoms, 144 k-points, bands at 4 k-points): 8 s on 4 vCPUs (Intel Xeon).", "Our DFT code, r²SCAN DFPT Γ-point phonons, permittivity and Born charges with their ground state (6 atoms, 72 k-points, further k-points of its own for the field's response): 21 s on 4 vCPUs (Intel Xeon).", "pydefect, finite-size charge corrections, 28 runs: 1 to 3 s each on 4 vCPUs (AMD EPYC), summing to 69 s.", "Its runs, timed or not, include those on the perfect crystal, and the semilocal search for the defect's structures."]}}